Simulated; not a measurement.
{"formula": "Mg2Pd2In", "space_group": "R-3m", "property": "plasma frequency and Fermi velocity", "method": {"name": "r²SCAN", "program": "The DFT code and BoltzTraP2 26.3.1", "known_error": "In our tests on 28 metals, its plasma frequencies missed the measured ones by 13% in the median and were mostly too high, most of all in the magnets Fe and FeSn, at 1.7 and 2.6 times the measured."}, "notes": ["BoltzTraP2 interpolated the bands from 264 irreducible k-points. The sums over the Fermi surface are at 300 K, without spin–orbit coupling. The plasma frequency is Drude's, unscreened. All electrons are taken to have one mean free path λ, which isn't calculated. Correlations that make electrons heavier are left out."], "values": {"plasma_frequency_eV": 6.85, "rms_fermi_velocity_1e5_m_per_s": 9.65, "resistivity_times_mean_free_path_1e-16_ohm_m2": 10.5, "lowest_plasma_frequency_eV": 5.39, "highest_plasma_frequency_eV": 7.47, "resistivity_times_mean_free_path_along_best_axis_1e-16_ohm_m2": 9.2, "resistivity_times_mean_free_path_along_worst_axis_1e-16_ohm_m2": 14.8}, "structure": {"cell": {"a": 4.529, "c": 14.614}, "sites": [["Mg", "6c", 0, 0, 0.2142], ["Pd", "6c", 0, 0, 0.4031], ["In", "3a", 0, 0, 0]], "relaxed_in": "r²SCAN", "starting_structure": "a calculated one from the Alexandria database"}, "ground_state": {"method": "r²SCAN", "program": "dft", "energy_above_hull_meV_per_atom": 28, "magnetic_order": "none"}, "notes_on_the_results": {"notes": ["The plasma frequency is 7.47 eV in the ab plane and 5.39 along c, with a root mean square of 6.85. On their own k-mesh, these sums have 0.33 states per eV and atom at the Fermi level.", "The resistivity times λ is 9.20 × 10⁻¹⁶ Ω m² in the ab plane and 14.8 along c, with a harmonic mean of 10.5."]}, "run_times": {"this_property": ["r²SCAN single point with band energies, 3 runs (5 atoms, 675 k-points): from 9 s (bands at 94 k-points) to 15 s (bands at 320 k-points) on 4 vCPUs (AMD EPYC), summing to 38 s.", "BoltzTraP2, band interpolation and Boltzmann transport, 2 runs (5 atoms, 3 bands): 10 s (94 irreducible k-points) and 10 s (264 irreducible k-points) on 4 vCPUs (AMD EPYC).", "Together these used 3.9 vCPU-minutes."]}}